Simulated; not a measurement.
{"formula": "Sc5RhAu4", "space_group": "P4/mmm", "property": "Bader charges", "method": {"name": "r²SCAN, with Bader's analysis of the density", "program": "our DFT code", "known_error": "In our tests on over 100 crystals, our DFT code's and VASP's mean charges of an element differed by 0.01 e in the median, and by about 0.3 e at most, in perchlorates, where our DFT code's match a calculation with all the electrons."}, "notes": ["A Bader charge is not an oxidation state: in a salt it's usually smaller, and in an alloy it also counts how the atoms share the space.", "Our own script averages the atoms' charges, and gives any maximum of the density on a bond between two like atoms of a non-metal or metalloid to those atoms.", "Electrons between the atoms, as in an electride, count as an atom's unless the density has a maximum there.", "The values leave out spin–orbit coupling."], "values": {"mean_charges_e": {"Sc": 1.64, "Rh": -1.69, "Au": -1.63}, "mean_basin_volumes_Å3": {"Sc": 10.8, "Rh": 24.9, "Au": 27.3}}, "structure": {"cell": {"a": 3.326, "c": 17.004}, "sites": [["Sc", "1a", 0, 0, 0], ["Sc", "2g", 0, 0, 0.2041], ["Sc", "2g", 0, 0, 0.4081], ["Rh", "1d", 0.5, 0.5, 0.5], ["Au", "2h", 0.5, 0.5, 0.1008], ["Au", "2h", 0.5, 0.5, 0.3063]], "relaxed_in": "r²SCAN", "starting_structure": "a calculated one from the Alexandria database"}, "ground_state": {"method": "r²SCAN", "program": "our DFT code", "energy_above_hull_meV_per_atom": 17, "magnetic_order": "none"}, "run_times": {"this_property": ["Our DFT code, r²SCAN single point with Bader charges (10 atoms, 484 k-points): 27 s on 4 vCPUs (AMD EPYC)."]}}